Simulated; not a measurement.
{"formula": "CaSeO4", "space_group": "I4_1/a", "property": "Seebeck coefficient against doping and temperature", "of": {"carriers": "holes"}, "method": {"name": "Boltzmann equation at a constant relaxation time, on r²SCAN's bands with spin–orbit coupling", "program": "The DFT code and BoltzTraP2 26.3.1", "known_error": "In our only tests with gaps over 1 eV in r²SCAN, on three oxides and TiCoSb, whose gaps reach 2.2 eV, it fell short of all 14 measured coefficients, typically by a third."}, "notes": ["BoltzTraP2 interpolated the bands from 113 k-points that symmetry leaves distinct, and misses further points near the edges by about 1 meV.", "Each mass is that of one parabolic band with as many holes and the same conductivity or Seebeck coefficient.", "The values without an axis are for grains of all orientations side by side.", "While one sign of carrier conducts, the coefficient depends on how the relaxation time changes with energy, and not on its length. The second set of values has scattering in proportion to the density of states, which in doped crystals missed measurements by more, nearly always falling short, and sometimes had the wrong sign.", "Doping only moves the Fermi level in the static crystal's bands, which is crude at 10²¹ per cm³. Phonon drag and polarons are left out, and whether the crystal can be so doped or so heated isn't calculated.", "The remaining notes are on the crystal's structure and ground state.", "The gap in r²SCAN is typically 20 to 30% too narrow, by our tests."], "caution": "Some of these results are doubtful; see the notes after them.", "values": {"net_doping_per_cm3": [1e+18, 1e+19, 1e+20, 1e+21], "seebeck_coefficient_microvolt_per_K": {"300 K": [820, 622, 424, 225], "600 K": [866, 667, 469, 270], "900 K": [900, 701, 503, 304]}, "seebeck_coefficient_with_scattering_by_density_of_states_microvolt_per_K": {"300 K": [805, 607, 409, 213], "600 K": [866, 668, 470, 272], "900 K": [906, 708, 510, 312]}, "seebeck_coefficient_by_axis_microvolt_per_K": {"a": {"300 K": [811, 613, 415, 217], "600 K": [864, 666, 468, 269], "900 K": [896, 697, 499, 300]}, "c": {"300 K": [841, 642, 444, 241], "600 K": [868, 670, 471, 270], "900 K": [907, 709, 511, 313]}}, "conductivity_over_relaxation_time_1e18_per_ohm_m_s": {"300 K": [0.0039, 0.039, 0.39, 3.8], "600 K": [0.003, 0.03, 0.3, 2.9], "900 K": [0.0025, 0.025, 0.25, 2.4]}, "conductivity_over_relaxation_time_by_axis_1e18_per_ohm_m_s": {"a": {"300 K": [0.004, 0.04, 0.4, 3.8], "600 K": [0.003, 0.03, 0.3, 2.9], "900 K": [0.0025, 0.025, 0.24, 2.4]}, "c": {"300 K": [0.0036, 0.036, 0.36, 3.7], "600 K": [0.003, 0.03, 0.3, 2.9], "900 K": [0.0025, 0.025, 0.25, 2.5]}}, "fermi_level_below_the_valence_band_top_eV": {"300 K": [-0.19, -0.14, -0.08, -0.01], "600 K": [-0.43, -0.31, -0.19, -0.07], "900 K": [-0.68, -0.5, -0.33, -0.14]}, "conductivity_mass_in_electron_masses": {"300 K": [7.3, 7.3, 7.3, 7.5], "600 K": [9.5, 9.5, 9.5, 9.8], "900 K": [11, 11, 11, 12]}, "seebeck_mass_in_electron_masses": {"300 K": [13, 13, 13, 12], "600 K": [8.9, 8.9, 8.9, 8.6], "900 K": [7.7, 7.7, 7.7, 7.6]}, "highest_power_factor_over_relaxation_time_1e10_W_per_m_K2_s": {"300 K": 19, "600 K": 21, "900 K": 22}, "doping_at_that_power_factor_per_cm3": {"300 K": 1e+21, "600 K": 1e+21, "900 K": 1e+21}, "seebeck_coefficient_at_that_power_factor_microvolt_per_K": {"300 K": 225, "600 K": 270, "900 K": 304}, "gap_of_these_bands_eV": 4.46}, "structure": {"origin_choice": 2, "cell": {"a": 5.055, "c": 11.631}, "sites": [["Ca", "4a", 0, 0.25, 0.125], ["Se", "4b", 0, 0.25, 0.625], ["O", "16f", 0.1319, 0.009, 0.7014]], "relaxed_in": "r²SCAN", "starting_structure": "a calculated one from the Materials Project"}, "ground_state": {"method": "r²SCAN", "program": "dft", "energy_above_hull_meV_per_atom": 0, "magnetic_order": "none"}, "notes_on_the_results": {"notes": ["The holes are so heavy that they may hop rather than move in bands, which the calculation assumes.", "The bands have a gap of 4.46 eV, against a gap of 4.46 eV without spin–orbit coupling.", "Within 0.3 eV of their top, the valence bands have maxima at a point near k = (0.13, 0.26, 0.01) (4 valleys), at Γ (one valley, 0.05 eV lower) and at a point near k = (0.18, 0.15, 1) (one valley, 0.23 eV lower). Here k is in the reciprocal axes of the conventional cell. Valleys with a barrier of under 15 meV between them count as one.", "The highest power factor is sought among the dopings of 10¹⁷ to 10²¹ per cm³ that give the coefficient the carriers' own sign, and leave the Fermi level within 0.5 eV of the gap. At 300, 600 and 900 K it is still rising at one of those limits."]}, "run_times": {"this_property": ["r²SCAN+SOC single point with band energies, 3 runs (12 atoms, 75 k-points): from 8 s (bands at 21 k-points) to 14 s (bands at 80 k-points) on 16 vCPUs (AMD EPYC), summing to 33 s.", "BoltzTraP2, band interpolation and Boltzmann transport (12 atoms, 11 bands, 113 irreducible k-points): 7 s on 4 vCPUs (AMD EPYC).", "BoltzTraP2, band interpolation and search for valleys (12 atoms, 11 bands, 113 irreducible k-points): 3 s on 4 vCPUs (AMD EPYC).", "Together these used 9.5 vCPU-minutes."]}}